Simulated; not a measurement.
{"material": "amorphous Si₄O₅N₂", "defect": "Os in place of Si", "method": "These results are calculated by density functional theory, in the hybrid HSE06 unless a key names another functional. The film is modelled by 6 periodic cells, with no surface, which were chosen from 32 for a low energy, a wide gap and few dangling bonds. First learned NEP potentials quenched them from the melt at about 4 K/ps and a chosen density, with springs against gas molecules, and the learned PET-MAD-S 1.6 annealed those. r²SCAN then aged each by keeping whichever of over 100 local disturbances lowered it, and r²SCAN+rVV10 relaxed it to zero stress. Plain r²SCAN then relaxed its atoms once more. Each site is a random Si atom of a cell. The film only relaxes about the defect, and isn't melted or annealed with it, so an impurity that was there during growth may be bonded otherwise. Our plane-wave PAW DFT code relaxed each charge at fixed volume and spin, first in r²SCAN (500 eV) from distorted starts and from the neighbouring charges' structures, and then in HSE06 (450 eV) from the best of those, at the k-point (¼, ¼, ¼), with Γ too for the band edges. Spin–orbit coupling and zero-point motion are left out. Charged cells have Kumagai and Oba's correction, and vertical levels that of Gake et al., both in our own code, with the film's dielectric constants from perturbation theory in r²SCAN, at Γ in one to three of its cells.", "known_error": "In our tests, mostly on vacancies, H and main-group guests in oxides and nitrides, a site's thermodynamic level in HSE06 moved by 0.05 eV in VASP at the same structures (root mean square), by 0.2 in a cell four times as large, and by 0.2 with 60% more starts, which moved a mean of six sites by 0.1. Most hardly moved, and a few by 1 eV or more. Those starts moved HSE06's vertical levels by 0.4 eV, and formation energies in both HSE06 and r²SCAN by 0.2, apart from two sites in Si₃N₄. Where we compared them, HSE06's gaps of such cells lay from about 1.5 eV under measured ones (SiO₂ and AlN) to about 1 over (Nb₂O₅), so whether a level near an edge is in a real film's gap isn't settled.", "check_against_measurements": "We found no measured level of an identified defect in an amorphous nitride. In HSE06, eleven vertical levels in amorphous oxides were 0.9 eV from measured absorption, photoemission and detrapping energies (root mean square), which misses our bar of 0.6, though an absorption also has the attraction that these leave out. The error in a change was 1.2 eV, against 2.1 for predicting none. HSE06's thermodynamic levels in two silicate glasses failed against redox potentials in melts: under 80% of pairs were in order, and changes were worse than predicting none. A melt compensates each charge and these cells don't, and the errors follow the defect's charge, by about 1 eV for each unit.", "warnings": ["Some of these results are doubtful; see the notes after them."], "definitions": "A level is the Fermi level at which two relaxed charges are equal in energy, whatever barrier lies between them. A vertical level keeps the atoms of its first charge, and has no attraction between electron and hole. Each method's edges are its own highest filled and lowest empty levels of the same cell with nothing added. They can be tail states, and they and the film's own traps can lie on the miscoordinated atoms that a fast quench leaves. U is the level at which a charge gains an electron less that at which it loses one. It is given only at sites where every carrier is on or beside the defect, and the spin on the Os changes in both steps with no bond between anions made or broken, so its mean needn't be the difference of the mean levels. A carrier counts as spread if under about half of it lies in a sphere of 15 atoms' volume. So small a cell can't hold a shallow, hydrogen-like state. A state with no unpaired electron is spin-restricted. Each method has its own state of each charge, which is the lowest that it found, except that one with a spread carrier has to be 0.7 eV lower to count, and one with a carrier trapped elsewhere 0.5 eV. Charges that weren't tried can be lower, as the film itself can trap further carriers. A bond is any contact within 0.45 Å of the covalent radii's sum that no third atom bridges at over 80°. Formation energies have the Fermi level at the method's own valence edge, and exchange atoms with hcp Os and Si. They leave out what the glass itself gained, where undoing the defect shows a gain. If the Os held all the change, its formal valence would be the charge plus 4. An atom's spin or share is that in its Voronoi cell.", "charges_tried": ["+2", "+1", "0", "−1", "−2"], "site": "1 of 6", "place_angstrom": [7.72, 0.6, 11.55], "bonds_of_the_Si_that_was_there_in_r2scan": "O at 1.62, O at 1.63, O at 1.64, N at 1.72 Å", "the_host_cells_atoms_by_number_of_bonds_in_r2scan": {"N": {"3": 20}, "O": {"2": 50}, "Si": {"4": 40}}, "structure_before_relaxing_made_from_the_r2scan_host": {"lattice_angstrom": [[11.574, -0.04, 0.203], [-0.044, 11.236, -0.075], [0.204, -0.074, 11.599]], "positions_angstrom": {"N1": [2.67, 6.9, 1.96], "N2": [1.54, 3.91, 9.04], "N3": [3.67, 4.65, 10.01], "N4": [10.98, 0.37, 2.3], "N5": [0.62, 5.3, 3.11], "N6": [0.27, 7.25, 7.81], "N7": [1.15, 5.14, 0.28], "N8": [6.5, 8.74, 4.16], "N9": [10.29, 5.96, 1.54], "N10": [2.75, 3.07, 4.61], "N11": [1.92, 1.65, 2.44], "N12": [7.87, 10.14, 11.27], "N13": [1.7, 2.28, 6.72], "N14": [1.36, 7.11, 5.52], "N15": [8.42, 1.54, 7.54], "N16": [3.26, 4.47, 2.18], "N17": [1.49, 9.8, 2.0], "N18": [11.43, 2.34, 4.51], "N19": [8.1, 7.32, 2.9], "N20": [2.43, 0.16, 0.03], "O21": [5.03, 6.6, 9.18], "O22": [5.14, 10.23, 11.0], "O23": [9.09, 9.21, 4.62], "O24": [10.49, 8.68, 2.41], "O25": [7.11, 7.86, 7.9], "O26": [2.79, 9.64, 9.6], "O27": [0.71, 4.52, 5.67], "O28": [4.56, 1.7, 6.12], "O29": [4.95, 10.43, 5.58], "O30": [8.1, 6.98, 5.73], "O31": [11.71, 1.29, 11.48], "O32": [6.52, 8.1, 10.41], "O33": [8.93, 1.25, 0.52], "O34": [4.67, 2.24, 2.72], "O35": [6.33, 2.94, 8.44], "O36": [5.36, 6.6, 2.75], "O37": [9.65, 4.29, 3.81], "O38": [0.66, 7.75, 0.39], "O39": [8.67, 1.97, 4.79], "O40": [6.57, 4.82, 10.17], "O41": [9.39, 6.57, 8.12], "O42": [7.19, 5.27, 7.56], "O43": [3.96, 11.08, 2.03], "O44": [6.07, 8.76, 1.37], "O45": [10.72, 8.95, 6.55], "O46": [6.19, 0.11, 3.42], "O47": [8.95, 7.99, 0.44], "O48": [11.11, 3.14, 2.02], "O49": [4.96, 9.07, 8.33], "O50": [9.83, 3.55, 6.44], "O51": [6.29, 0.99, 0.99], "O52": [2.81, 6.11, 7.8], "O53": [3.79, 3.86, 7.25], "O54": [8.78, 3.76, 8.95], "O55": [-0.03, 10.13, 4.14], "O56": [10.63, 6.48, 5.3], "O57": [3.46, 11.07, 7.55], "O58": [9.87, 8.58, 9.67], "O59": [10.29, 10.28, -0.01], "O60": [2.61, 8.63, 7.2], "O61": [1.62, 1.22, 9.22], "O62": [2.36, 2.65, 11.34], "O63": [7.38, 11.01, 5.55], "O64": [10.97, 2.32, 8.45], "O65": [6.02, 0.39, 7.92], "O66": [7.38, 1.24, 10.1], "O67": [10.99, 6.29, 10.4], "O68": [3.18, 8.76, 0.27], "O69": [9.99, 0.11, 6.04], "O70": [4.81, 6.0, 0.34], "Si71": [4.82, 0.29, 6.83], "Si72": [9.46, 7.47, 1.89], "Si73": [10.55, 7.19, 9.12], "Si74": [10.32, 9.93, 5.36], "Si75": [7.99, 6.66, 7.31], "Si76": [11.48, 6.28, 0.26], "Si77": [3.31, 2.71, 6.21], "Si78": [10.71, 4.64, 2.61], "Si79": [1.83, 5.39, 1.9], "Si80": [1.97, 8.3, 1.23], "Si81": [9.33, 9.21, 11.08], "Si82": [0.55, 5.83, 4.74], "Si83": [7.03, 1.47, 8.54], "Si84": [4.16, 6.0, 1.83], "Si85": [5.09, 5.49, 10.39], "Si86": [9.56, 2.81, 7.87], "Si87": [7.22, 4.23, 8.8], "Si88": [0.19, 1.89, 2.67], "Si89": [10.39, 0.54, 0.69], "Si90": [3.44, 9.58, 8.15], "Si91": [3.52, 10.02, 10.98], "Si92": [2.18, 4.1, 10.68], "Si93": [6.43, 7.84, 2.67], "Si94": [6.4, 9.29, 11.47], "Si95": [2.42, 0.09, 1.76], "Si96": [11.45, 9.98, 2.73], "Si97": [1.88, 7.21, 7.16], "Si98": [5.89, 7.92, 8.93], "Si99": [1.03, 2.44, 8.3], "Si100": [5.31, 0.81, 2.28], "Si101": [11.34, 7.48, 6.39], "Si102": [2.99, 4.64, 8.42], "Si103": [8.55, 0.85, 5.99], "Si104": [1.13, 3.0, 5.26], "Si105": [1.7, 1.26, 10.84], "Si106": [8.04, 8.01, 4.49], "Si107": [6.23, 10.35, 4.61], "Si108": [3.19, 2.88, 2.95], "Si109": [9.87, 3.07, 4.88], "Os110": [7.72, 0.6, 11.55]}}, "gap_in_hse06_ev": 5.95, "gap_in_r2scan_ev": 4.99, "levels": [{"charges": "+2/+1", "above_valence_edge_in_hse06_ev": -0.3, "below_conduction_edge_in_hse06_ev": 6.25, "above_valence_edge_in_r2scan_ev": -0.7, "notes_on_hse06": ["Here it lies below the valence edge, so charge +2 is at best metastable."]}, {"charges": "+1/0", "above_valence_edge_in_hse06_ev": 1.81, "below_conduction_edge_in_hse06_ev": 4.14, "above_valence_edge_in_r2scan_ev": 1.24}, {"charges": "0/−1", "above_valence_edge_in_hse06_ev": 3.15, "below_conduction_edge_in_hse06_ev": 2.8, "above_valence_edge_in_r2scan_ev": 2.52}, {"charges": "−1/−2", "above_valence_edge_in_hse06_ev": 5.28, "below_conduction_edge_in_hse06_ev": 0.67, "above_valence_edge_in_r2scan_ev": 4.6}], "vertical_levels": [{"from_charge": "+2", "to_charge": "+1", "above_valence_edge_in_hse06_ev": 0.63, "below_conduction_edge_in_hse06_ev": 5.31}, {"from_charge": "+1", "to_charge": "+2", "above_valence_edge_in_hse06_ev": -1.09, "below_conduction_edge_in_hse06_ev": 7.03, "notes_on_hse06": ["Here it lies within the valence band."]}, {"from_charge": "+1", "to_charge": "0", "above_valence_edge_in_hse06_ev": 2.82, "below_conduction_edge_in_hse06_ev": 3.13}, {"from_charge": "0", "to_charge": "+1", "above_valence_edge_in_hse06_ev": 0.44, "below_conduction_edge_in_hse06_ev": 5.51}, {"from_charge": "0", "to_charge": "−1", "above_valence_edge_in_hse06_ev": 4.64, "below_conduction_edge_in_hse06_ev": 1.31}, {"from_charge": "−1", "to_charge": "0", "above_valence_edge_in_hse06_ev": 1.88, "below_conduction_edge_in_hse06_ev": 4.07}, {"from_charge": "−1", "to_charge": "−2", "above_valence_edge_in_hse06_ev": 6.43, "below_conduction_edge_in_hse06_ev": -0.48, "notes_on_hse06": ["Here it lies within the conduction band."]}, {"from_charge": "−2", "to_charge": "−1", "above_valence_edge_in_hse06_ev": 4.11, "below_conduction_edge_in_hse06_ev": 1.84}], "u_by_charge_in_hse06_ev": {"+1": 2.11, "0": 1.34, "−1": 2.13}, "states_in_hse06": [{"charge": "+2", "unpaired_electrons": 0, "carriers": "on or beside the defect", "formation_energy_in_r2scan_ev": 8.02, "correction_included_in_hse06_ev": 1.7, "bonds_of_the_added_Os": "O at 1.74, O at 1.78, O at 1.81, N at 1.83 Å", "other_minima": [{"uncorrected_energy_over_this_in_hse06_ev": 0.04, "unpaired_electrons": 2}], "unpaired_electrons_tried_in_either_method": [0, 2], "starts": {"HSE06": 2, "r²SCAN": 19}, "largest_force_ev_per_angstrom": 0.028, "relaxed_positions_of_atoms_that_moved_over_0.15_angstrom": {"N10": [2.63, 3.18, 4.63], "O27": [0.56, 4.57, 5.67], "O28": [4.37, 1.62, 5.91], "O29": [4.9, 10.36, 5.42], "O32": [6.64, 8.22, 10.35], "O34": [4.61, 2.25, 2.93], "O51": [6.19, 1.25, 1.14], "O52": [2.84, 5.96, 7.69], "O53": [3.8, 3.68, 7.32], "O56": [10.66, 6.62, 5.23], "O57": [3.36, 10.98, 7.41], "O60": [2.66, 8.5, 7.33], "O65": [5.88, 0.42, 7.68], "O66": [7.2, 1.03, 9.83], "Si71": [4.66, 0.23, 6.63], "Si83": [6.9, 1.5, 8.2], "Si100": [5.19, 0.83, 2.49], "Os110": [7.58, 0.71, 11.5]}}, {"charge": "+1", "unpaired_electrons": 1, "carriers": "on or beside the defect", "lowest_of_the_charges_tried_at_fermi_levels": "below 1.81 eV", "formation_energy_in_r2scan_ev": 7.33, "correction_included_in_hse06_ev": 0.51, "bonds_of_the_added_Os": "O at 1.78, O at 1.82, O at 1.84, N at 1.89 Å", "atoms_with_most_spin": [{"atom": "Os110", "spin": 0.58}, {"atom": "N12", "spin": 0.15, "from_the_added_atom_angstrom": 1.9, "bonds": "Si at 1.74, Si at 1.79, Os at 1.89 Å"}], "other_minima": [{"uncorrected_energy_over_this_in_hse06_ev": 0.54, "unpaired_electrons": 3}], "unpaired_electrons_tried_in_either_method": [1, 3], "starts": {"HSE06": 2, "r²SCAN": 13}, "largest_force_ev_per_angstrom": 0.015, "relaxed_positions_of_atoms_that_moved_over_0.15_angstrom": {"N10": [2.62, 3.2, 4.64], "O26": [2.88, 9.79, 9.62], "O27": [0.55, 4.58, 5.68], "O28": [4.35, 1.63, 5.91], "O29": [4.89, 10.39, 5.38], "O34": [4.6, 2.26, 2.97], "O51": [6.13, 1.35, 1.13], "O52": [2.8, 5.96, 7.69], "O53": [3.78, 3.69, 7.33], "O56": [10.64, 6.62, 5.25], "O57": [3.36, 10.97, 7.38], "O60": [2.66, 8.5, 7.35], "O65": [5.88, 0.43, 7.64], "O66": [7.15, 1.01, 9.8], "Si71": [4.66, 0.23, 6.61], "Si83": [6.9, 1.48, 8.23], "Si100": [5.21, 0.87, 2.44], "Os110": [7.58, 0.74, 11.51]}}, {"charge": "0", "unpaired_electrons": 2, "carriers": "on or beside the defect", "lowest_of_the_charges_tried_at_fermi_levels": "above 1.81 eV and below 3.15 eV", "formation_energy_in_r2scan_ev": 8.57, "bonds_of_the_added_Os": "O at 1.86, O at 1.87, O at 1.92, N at 1.94 Å", "atoms_with_most_spin": [{"atom": "Os110", "spin": 1.39}, {"atom": "O66", "spin": 0.17, "from_the_added_atom_angstrom": 1.9, "bonds": "Si at 1.62, Os at 1.87 Å"}, {"atom": "O51", "spin": 0.13, "from_the_added_atom_angstrom": 1.9, "bonds": "Si at 1.63, Os at 1.92 Å"}, {"atom": "N12", "spin": 0.12, "from_the_added_atom_angstrom": 1.9, "bonds": "Si at 1.73, Si at 1.74, Os at 1.94 Å"}], "other_minima": [{"uncorrected_energy_over_this_in_hse06_ev": 0.04, "unpaired_electrons": 0}, {"uncorrected_energy_over_this_in_hse06_ev": 0.31, "unpaired_electrons": 4}], "unpaired_electrons_tried_in_either_method": [0, 2, 4], "starts": {"HSE06": 3, "r²SCAN": 18}, "largest_force_ev_per_angstrom": 0.034, "relaxed_positions_of_atoms_that_moved_over_0.15_angstrom": {"N10": [2.59, 3.22, 4.66], "N12": [7.99, 10.13, 11.17], "O26": [2.9, 9.85, 9.58], "O27": [0.52, 4.59, 5.69], "O28": [4.32, 1.65, 5.89], "O29": [4.89, 10.46, 5.26], "O33": [9.04, 1.13, 0.77], "O34": [4.6, 2.27, 3.01], "O35": [6.25, 2.98, 8.18], "O46": [6.29, 0.12, 3.2], "O51": [5.92, 1.48, 0.94], "O52": [2.79, 5.92, 7.65], "O53": [3.76, 3.66, 7.35], "O56": [10.64, 6.62, 5.26], "O57": [3.37, 10.93, 7.29], "O60": [2.69, 8.47, 7.37], "O65": [5.87, 0.43, 7.58], "O66": [6.73, 1.17, 9.92], "Si71": [4.66, 0.24, 6.54], "Si83": [6.81, 1.48, 8.33], "Si89": [10.51, 0.46, 0.76], "Si100": [5.22, 0.95, 2.32], "Si104": [0.99, 3.08, 5.3], "Si107": [6.26, 10.37, 4.42], "Os110": [7.61, 0.77, 11.52]}}, {"charge": "−1", "unpaired_electrons": 3, "carriers": "on or beside the defect", "lowest_of_the_charges_tried_at_fermi_levels": "above 3.15 eV and below 5.28 eV", "formation_energy_in_r2scan_ev": 11.09, "correction_included_in_hse06_ev": 0.21, "bonds_of_the_added_Os": "O at 1.93, O at 1.93, O at 1.99, N at 2.00 Å", "atoms_with_most_spin": [{"atom": "Os110", "spin": 2.23}, {"atom": "O66", "spin": 0.19, "from_the_added_atom_angstrom": 1.9, "bonds": "Si at 1.58, Os at 1.93 Å"}, {"atom": "O33", "spin": 0.18, "from_the_added_atom_angstrom": 1.9, "bonds": "Si at 1.60, Os at 1.93 Å"}, {"atom": "O51", "spin": 0.18, "from_the_added_atom_angstrom": 2.0, "bonds": "Si at 1.60, Os at 1.99 Å"}], "unpaired_electrons_tried_in_either_method": [1, 3, 5], "starts": {"HSE06": 1, "r²SCAN": 19}, "largest_force_ev_per_angstrom": 0.027, "relaxed_positions_of_atoms_that_moved_over_0.15_angstrom": {"N4": [11.14, 0.32, 2.4], "N10": [2.55, 3.26, 4.69], "N12": [8.04, 10.08, 10.89], "N13": [1.49, 2.32, 6.74], "N15": [8.29, 1.45, 7.5], "O26": [2.88, 9.84, 9.57], "O27": [0.46, 4.61, 5.69], "O28": [4.18, 1.55, 5.82], "O29": [4.87, 10.39, 5.24], "O33": [8.9, 0.92, 1.13], "O34": [4.59, 2.31, 3.1], "O35": [6.23, 2.96, 8.18], "O36": [5.43, 6.66, 2.62], "O40": [6.45, 4.76, 10.06], "O43": [3.98, 11.27, 2.01], "O44": [6.29, 8.87, 1.32], "O46": [6.26, 0.17, 3.25], "O51": [6.08, 1.71, 1.08], "O52": [2.77, 5.79, 7.55], "O53": [3.74, 3.52, 7.4], "O54": [8.65, 3.68, 8.94], "O56": [10.64, 6.66, 5.25], "O57": [3.31, 10.84, 7.25], "O58": [10.09, 8.54, 9.65], "O60": [2.73, 8.34, 7.43], "O61": [1.48, 1.18, 9.26], "O64": [10.82, 2.26, 8.5], "O65": [5.81, 0.45, 7.51], "O66": [6.68, 1.04, 9.86], "Si71": [4.6, 0.18, 6.5], "Si77": [3.11, 2.65, 6.2], "Si81": [9.48, 9.2, 11.01], "Si83": [6.76, 1.43, 8.33], "Si86": [9.41, 2.71, 7.87], "Si87": [7.11, 4.19, 8.7], "Si89": [10.39, 0.43, 0.85], "Si94": [6.54, 9.42, 11.4], "Si97": [1.9, 7.03, 7.13], "Si99": [0.87, 2.4, 8.34], "Si100": [5.29, 1.07, 2.31], "Si102": [2.92, 4.46, 8.42], "Si104": [0.95, 3.11, 5.31], "Si107": [6.25, 10.37, 4.41], "Si108": [3.12, 2.96, 3.09], "Os110": [7.6, 0.71, 11.52]}}, {"charge": "−2", "unpaired_electrons": 2, "carriers": "on or beside the defect", "lowest_of_the_charges_tried_at_fermi_levels": "above 5.28 eV", "formation_energy_in_r2scan_ev": 15.69, "correction_included_in_hse06_ev": 1.13, "bonds_of_the_added_Os": "O at 1.97, O at 1.98, O at 2.03, N at 2.04, Si at 2.36 Å", "atoms_with_most_spin": [{"atom": "Os110", "spin": 1.55}, {"atom": "O66", "spin": 0.11, "from_the_added_atom_angstrom": 2.0, "bonds": "Si at 1.56, Os at 1.97 Å"}, {"atom": "O51", "spin": 0.1, "from_the_added_atom_angstrom": 2.0, "bonds": "Si at 1.58, Os at 2.03 Å"}, {"atom": "O33", "spin": 0.1, "from_the_added_atom_angstrom": 2.0, "bonds": "Si at 1.58, Os at 1.98 Å"}], "unpaired_electrons_tried_in_either_method": [0, 2, 4], "starts": {"HSE06": 1, "r²SCAN": 16}, "largest_force_ev_per_angstrom": 0.016, "relaxed_positions_of_atoms_that_moved_over_0.15_angstrom": {"N4": [11.18, 0.31, 2.41], "N6": [0.32, 7.09, 7.74], "N10": [2.56, 3.26, 4.69], "N12": [8.21, 10.08, 10.8], "N13": [1.51, 2.32, 6.75], "N17": [1.62, 9.78, 2.1], "O24": [10.63, 8.65, 2.5], "O26": [2.8, 9.79, 9.56], "O27": [0.48, 4.59, 5.7], "O28": [4.22, 1.58, 5.85], "O29": [4.88, 10.39, 5.29], "O31": [11.58, 1.29, 11.58], "O32": [6.38, 8.29, 10.49], "O33": [8.9, 0.78, 1.19], "O34": [4.59, 2.32, 3.15], "O35": [6.25, 2.99, 8.13], "O36": [5.44, 6.73, 2.61], "O40": [6.46, 4.76, 10.05], "O43": [3.99, 11.3, 1.99], "O44": [6.33, 8.95, 1.29], "O46": [6.24, 0.2, 3.3], "O47": [9.17, 7.99, 0.41], "O51": [6.11, 1.8, 1.15], "O52": [2.83, 5.87, 7.59], "O53": [3.75, 3.58, 7.38], "O56": [10.64, 6.62, 5.24], "O57": [3.31, 10.91, 7.29], "O58": [10.24, 8.53, 9.66], "O59": [10.56, 10.18, 0.07], "O60": [2.66, 8.43, 7.33], "O61": [1.46, 1.2, 9.27], "O65": [5.84, 0.46, 7.53], "O66": [6.66, 1.13, 9.9], "O67": [11.08, 6.16, 10.38], "Si71": [4.62, 0.2, 6.54], "Si73": [10.65, 7.08, 9.1], "Si77": [3.13, 2.67, 6.2], "Si81": [9.59, 9.2, 11.0], "Si83": [6.77, 1.45, 8.38], "Si86": [9.42, 2.73, 7.87], "Si87": [7.12, 4.21, 8.68], "Si89": [10.39, 0.39, 0.86], "Si93": [6.55, 7.96, 2.52], "Si94": [6.61, 9.67, 11.38], "Si96": [11.59, 9.94, 2.83], "Si97": [1.92, 7.05, 7.1], "Si99": [0.88, 2.42, 8.34], "Si100": [5.31, 1.1, 2.32], "Si104": [0.96, 3.09, 5.31], "Si105": [1.55, 1.23, 10.89], "Si107": [6.24, 10.39, 4.43], "Si108": [3.13, 2.97, 3.09], "Os110": [7.55, 0.62, 11.58]}}], "notes_on_the_results": {"warnings": ["HSE06 often shares a hole between two O in silica, as at five of our six sites of Al there, where spin resonance finds it on one."]}}